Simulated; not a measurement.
{"property": "XPS core-level shifts at a defect", "host": "α-quartz SiO₂", "formula": "SiO2", "space_group": "P3_221", "defect": "Ga on a site of Si next to an interstitial Na", "symbol": "Ga_Si–Na_i(0)", "charge": 0, "series": ["Core-level shifts of Ga in α-quartz SiO₂", "Core-level shifts of Na in α-quartz SiO₂", "Core-level shifts of the host's atoms around a guest on a site of Si next to an interstitial Na in α-quartz SiO₂"], "method": "Every value is calculated by DFT, and not measured, in the plane-wave PAW program VASP 6.6.1. The cell has 144 sites, on a lattice from r²SCAN in our DFT code, with one mean-value k-point, a cutoff of 410 eV, a finer grid for the density than usual and the PAW files Ga_d_GW, Na_pv, O and Si_GW. The start is the lowest state of this charge in an earlier search of many sites, shapes and spins, in r²SCAN and HSE06. Its relaxation is in the meta-GGA r²SCAN, as a closed shell. That state's bonds, charges and core levels are used to choose at most three atoms, within 5.5 Å of the defect. On that structure, r²SCAN, the screened hybrid HSE06 and the GGA PBEsol give each one's binding energy as the difference of two total energies (ΔSCF), without and with a whole core hole. Its electron leaves the cell, the valence electrons relax, and the atoms and the other core electrons are held. The hole has no spin, and there is no spin–orbit coupling. Such an energy holds a constant of the PAW file, so only its shift is given, from a reference in the same supercell. Our own code aligns each cell with the perfect one by its far atoms' core levels, and takes out the potential of a charged defect's images, as Kumagai and Oba's point charges (Phys. Rev. B 89, 195205) in the crystal's calculated static permittivity. Bader charges are from critic2, with the smooth valence density summed in the whole density's basins, so they can differ from all-electron ones. The warm-ups start from neutral atoms' density, which in a charged cell draws a harmless warning from VASP's mixer (BRMIX).", "definitions": "A positive shift is to a higher binding energy. It's that between two peaks of one sample, with one Fermi level, in the limit of few defects. A defect that moves the Fermi level also moves all the peaks together, which isn't counted. A charged defect's own potential is counted, with no screening by free carriers or by a nearby defect of the other sign. The initial-state part is from the Kohn–Sham core level in the ground state, and the screening part is the rest, which is negative where the electrons screen the hole better than at the reference. The final state is the one that an SCF with a closed shell reached, and there are no satellites, widths or intensities. Few atoms lie beside a dilute defect, so a shift doesn't show that its peak could be seen. A small v is a vacancy.", "lab_check": "This method missed its lab check, whose mark was a mean miss of 25%. On 36 shifts of a host's atom with one or two known bonds changed, r²SCAN's mean miss was 0.63 eV, or 56% of the measured shifts' mean size (59% in HSE06 and 52% in PBEsol). Of the 34 that were measured at 0.3 eV or more, it gave 33 the right sign and 1 almost no shift, but it gave the smaller shift of Si–H in silicon the wrong sign. All are lines of O, C, Si, Ge or As, so no metal's line was checked, and none was measured at a lone defect in a bulk crystal. They are of the same bond at a surface, at an interface or in a film, where its strain, screening and charge differ. Our shift was too large in 13 of the 14 where our defect was charged (mostly O–H), and too small in 15 of the 22 where it was neutral. On 6 shifts between two forms of a guest, mostly in heavily doped or implanted samples, r²SCAN's mean miss was 2.55 eV (89%), with every sign right. Most of that miss is from two shifts in SiO₂ between forms of opposite charge, which it made about 2.5 times too large.", "known_error": "In our tests in r²SCAN, a cell about twice as large moved 35 shifts at 16 charged defects by a mean 0.02 eV (1.5% of their mean size) and at most 0.08, and 12 shifts at 6 neutral ones by a mean 0.04 eV (6%) and at most 0.15, at a deep defect in silicon. A cutoff of 600 eV with harder PAW files for the light elements moved 20 shifts by a mean 0.01 eV (0.7%). Like atoms' core levels in the perfect cells differ by up to 0.04 eV, and mostly by under 0.01, so a shift of under 0.1 eV means little. Searching 61 defects again, with three times the random moves, found a lower state at 7 of their 183 stable charges (4%).", "lines": [{"line": "Ga 2p", "atom": "Ga1", "which": "the defect's own Ga", "neighbours_in_r²SCAN": "4 O at 1.78 to 1.85 Å", "Bader_charge_in_r²SCAN_e": 2.0, "against": "the line of Ga_Si(-1) in the same crystal", "shift_eV": {"r²SCAN": 1.24, "HSE06": 1.26, "PBEsol": 1.22}, "agreement_between_methods": "The three methods agree on the sign. They span 0.04 eV, or 3% of their mean size.", "parts_in_r²SCAN_eV": {"initial_state": 1.26, "screening": -0.02}, "alignment_and_images_included_in_r²SCAN_eV": 0.8, "reference_sites_in_r²SCAN": [{"neighbours": "4 O at 1.81 to 1.82 Å", "Bader_charge_e": 2.0}]}, {"line": "Na 1s", "atom": "Na2", "which": "the defect's own Na", "neighbours_in_r²SCAN": "6 O at 2.16 to 2.69 Å", "Bader_charge_in_r²SCAN_e": 0.87, "against": "the line of Na_i(+1) in the same crystal", "shift_eV": {"r²SCAN": -1.27, "HSE06": -1.26, "PBEsol": -1.24}, "agreement_between_methods": "The three methods agree on the sign. They span 0.03 eV, or 2% of their mean size.", "parts_in_r²SCAN_eV": {"initial_state": -1.21, "screening": -0.06}, "alignment_and_images_included_in_r²SCAN_eV": -0.73, "reference_sites_in_r²SCAN": [{"neighbours": "6 O at 2.17 to 2.47 Å and 2 Si at 2.80 to 2.81 Å", "Bader_charge_e": 0.87}]}, {"line": "O 1s", "atom": "O5", "which": "the O whose bonds the defect changes most, or one of several such, which is on or near a site of its own, 1.8 Å from the nearest part of the defect", "neighbours_in_r²SCAN": "1 Si at 1.59 Å, 1 Ga at 1.85 Å and 1 Na at 2.16 Å", "Bader_charge_in_r²SCAN_e": -1.52, "against": "the line of O in the perfect crystal", "shift_eV": {"r²SCAN": -1.06, "HSE06": -1.06, "PBEsol": -1.0}, "agreement_between_methods": "The three methods agree on the sign. They span 0.06 eV, or 6% of their mean size.", "parts_in_r²SCAN_eV": {"initial_state": -0.71, "screening": -0.35}, "alignment_and_images_included_in_r²SCAN_eV": 0.05, "reference_sites_in_r²SCAN": [{"neighbours": "2 Si at 1.61 to 1.62 Å", "Bader_charge_e": -1.63}]}], "structure_in_r²SCAN": {"shape": "One Ga lies 0.41 Å from a 4-fold site of Si, with 4 O at 1.78 to 1.85 Å. One Na lies between the sites, with 6 O at 2.16 to 2.69 Å. Those two atoms are 2.89 Å apart.", "largest_force_eV_per_Å": 0.03, "nearest_and_most_shifted_atoms": {"columns": "atom, x, y and z (Å from the defect's middle), Bader charge (e), and initial-state shift (eV; Ga 2p, Na 1s, O 1s and Si 2p) from its own site in the perfect crystal, or for one of the defect's own atoms from its reference", "rows": ["Ga1 0.643 1.267 -0.271 +2.00 +1.26", "Na2 -0.643 -1.267 0.272 +0.87 -1.21", "O3 0.036 2.763 -1.016 -1.48 -0.92", "O4 2.302 1.411 0.375 -1.49 -0.97", "O5 -0.478 0.720 1.094 -1.52 -0.71", "O6 0.502 -0.216 -1.375 -1.52 -0.62", "O7 -0.613 -3.457 0.366 -1.64 +0.64", "O8 -2.475 -2.145 -0.868 -1.64 +0.60", "O9 -2.385 -0.682 2.166 -1.64 +0.19", "O10 0.428 -2.377 2.472 -1.64 +0.46", "Si11 -2.090 -3.626 -0.299 +3.25 +0.43", "Si12 -1.963 0.823 1.659 +3.24 -0.31", "Si13 0.471 -3.727 1.559 +3.26 +0.42", "Si14 -1.066 3.059 -2.122 +3.25 -0.54", "Si15 3.054 0.705 1.583 +3.25 -0.55", "Si16 1.456 -1.317 -2.032 +3.25 -0.29"]}, "references": {"Ga_Si(-1)": "One Ga lies on a 4-fold site of Si, with 4 O at 1.81 to 1.82 Å.", "Na_i(+1)": "One Na lies between the sites, with 6 O at 2.17 to 2.47 Å and 2 Si at 2.80 to 2.81 Å."}, "primitive_cell_Å": ["4.9192 0.0000 0.0000", "-2.4596 4.2602 0.0000", "0.0000 0.0000 5.4160"], "supercell_matrix": [[-2, 1, 0], [-2, -3, 0], [2, 1, 2]], "nearest_image_Å": 13}, "run_times": ["r²SCAN relaxation in VASP, with core levels and a triplet's single point, 3 runs (144 to 145 atoms): 633 to 1,478 s each on 16 vCPUs (AMD EPYC).", "r²SCAN relaxation of the perfect cell in VASP, with core levels (144 atoms): 308 s on 16 vCPUs (AMD EPYC).", "r²SCAN single point in VASP, and its Bader charges in critic2, 4 runs (144 to 145 atoms): 293 to 456 s each on 16 vCPUs (AMD EPYC).", "r²SCAN single points without a core hole and with each, in VASP, from a semilocal warm-up, 4 runs (144 to 145 atoms): 243 to 834 s each on 16 vCPUs (AMD EPYC).", "HSE06 single point without a core hole, in VASP, from a semilocal warm-up, 4 runs (144 to 145 atoms): 558 to 909 s each on 16 vCPUs (AMD EPYC, Intel Xeon).", "HSE06 single point with a core hole, in VASP, from a semilocal warm-up, 6 runs (144 to 145 atoms): 507 to 743 s each on 16 vCPUs (AMD EPYC, Intel Xeon).", "PBEsol single points without a core hole and with each, in VASP, from a semilocal warm-up, 4 runs (144 to 145 atoms): 176 to 497 s each on 16 vCPUs (AMD EPYC, Intel Xeon).", "PBEsol single point without a core hole, in VASP, from a semilocal warm-up (144 atoms): 79 s on 16 vCPUs (Intel Xeon)."]}